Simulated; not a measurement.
{"formula": "BiScO4", "space_group": "P2/c", "property": "lattice thermal conductivity", "of": {"temperature_K": 600}, "method": {"name": "the phonons' Boltzmann equation with three-phonon, four-phonon and isotope scattering, and wave-like tunnelling between branches, on forces from r²SCAN", "program": "The DFT code, phono3py 4.13 and FourPhonon 1.3, with our own scripts for the force constants", "known_error": "In our test of r²SCAN near 300 K on 44 crystals that are bonded in three dimensions, it lay typically 13% above single crystals' measured values and 50% above polycrystals', and one in ten was off by a factor of 2."}, "notes": ["The crystal is taken as perfectly ordered, and any mixing of its elements on one kind of site, as in a solid solution, would usually lower the conductivity, and greatly if their masses differ widely.", "The conductivity is a mean over directions, for the perfect lattice as it is at 0 K, whether or not that survives to this temperature.", "The force constants were fitted to the forces in 118 randomly displaced supercells, with Born charges found by perturbation theory with r²SCAN.", "The strongest bonds set the cubic forces' share, which says little of a loosely held atom.", "The carriers' medians are weighted by the heat that each mode carries, and that of the free path needn't be the product of the other two. These medians follow whichever modes still carry the heat, so more scattering can raise them.", "Branches are counted from the lowest at each wavevector.", "The phonons' mesh has 729 wavevectors, and a listed mode's share of the heat is that of all its equivalent wavevectors together. The modes nearest Γ also stand for the longer waves that the mesh misses, so their shares, and those of the lowest frequencies, depend on the mesh.", "Tunnelling between branches is in the conductivity, and is left out of the shares of the heat and of the medians.", "The grains' walls are taken to scatter every phonon. The values by axis within one grain have the bulk crystal's tunnelling.", "Wavevectors q are in the reciprocal axes of the conventional cell.", "The vibrations are calculated without spin–orbit coupling, which can shift them with such heavy atoms.", "The remaining notes are on the crystal's structure and ground state.", "The gap in r²SCAN is typically 20 to 30% too narrow, by our tests."], "values": {"conductivity_W_per_m_K": 5.3, "conductivity_by_axis_W_per_m_K": {"a": 5.4, "b": 4.7, "c": 5.8}, "isotopically_pure_conductivity_W_per_m_K": 5.3, "conductivity_in_100_nm_grains_W_per_m_K": 3.8, "conductivity_by_axis_within_one_100_nm_grain_W_per_m_K": {"a": 3.8, "b": 3.4, "c": 4.2}, "frequency_below_which_heat_is_carried_in_100_nm_grains_cm-1": {"50%": 75, "90%": 287}, "percent_of_heat_by_the_lowest_three_branches_in_100_nm_grains": 67, "lattice_thermal_diffusivity_mm2_per_s": 1.7, "isochoric_heat_capacity_MJ_per_m3_K": 3.06, "heat_carriers": {"median_free_path_nm": 32, "median_speed_km_per_s": 2.8, "median_lifetime_ps": 9.7, "percent_of_heat_capacity_that_carries_half_the_heat": 0.73}, "frequency_below_which_heat_is_carried_cm-1": {"50%": 60, "90%": 229}, "percent_of_heat_by_frequency_cm-1": {"0 to 50": 40, "50 to 100": 34, "100 to 150": 7, "150 to 200": 6, "200 to 250": 4, "250 to 300": 2, "300 to 350": 2, "over 350": 5}, "percent_of_heat_by_branch": {"1": 28, "2": 25, "3": 23, "4": 2, "5": 2, "6": 3, "7 to 36": 17}, "modes_that_carry_the_most_heat": [{"branch": 3, "at": "q = (1/9, 0, 0)", "equivalent_wavevectors": 2, "frequency_cm-1": 42, "speed_km_per_s": 5.5, "lifetime_ps": 35, "percent_of_heat": 3.3}, {"branch": 3, "at": "q = (0, 0, 1/9)", "equivalent_wavevectors": 2, "frequency_cm-1": 41, "speed_km_per_s": 5.7, "lifetime_ps": 30, "percent_of_heat": 2.7}, {"branch": 3, "at": "q = (0, 1/9, 0)", "equivalent_wavevectors": 2, "frequency_cm-1": 35, "speed_km_per_s": 5.4, "lifetime_ps": 32, "percent_of_heat": 2.3}, {"branch": 2, "at": "q = (0, 0, 1/9)", "equivalent_wavevectors": 2, "frequency_cm-1": 24, "speed_km_per_s": 3.4, "lifetime_ps": 67, "percent_of_heat": 2.1}, {"branch": 1, "at": "q = (0, 1/9, 1/9)", "equivalent_wavevectors": 4, "frequency_cm-1": 30, "speed_km_per_s": 3.2, "lifetime_ps": 43, "percent_of_heat": 2.0}, {"branch": 2, "at": "q = (1/9, 1/9, 0)", "equivalent_wavevectors": 4, "frequency_cm-1": 32, "speed_km_per_s": 3.4, "lifetime_ps": 34, "percent_of_heat": 1.9}, {"branch": 1, "at": "q = (1/9, 0, 0)", "equivalent_wavevectors": 2, "frequency_cm-1": 25, "speed_km_per_s": 3.3, "lifetime_ps": 53, "percent_of_heat": 1.8}, {"branch": 3, "at": "q = (0, 1/9, 1/9)", "equivalent_wavevectors": 4, "frequency_cm-1": 51, "speed_km_per_s": 5.0, "lifetime_ps": 15, "percent_of_heat": 1.7}], "heat_capacity_weighted_anharmonic_linewidth_percent_of_frequency": 2.9, "cubic_forces_at_classical_thermal_displacements_percent_of_harmonic": 21, "four_phonon_percent_of_heat_carrying_phonons_scattering": 6, "tunnelling_percent_of_conductivity": 9}, "structure": {"cell": {"a": 4.903, "b": 5.804, "c": 5.324, "beta": 91.31}, "sites": [["Bi", "2e", 0, 0.1751, 0.25], ["Sc", "2f", 0.5, 0.6643, 0.25], ["O", "4g", 0.2291, 0.1057, 0.9253], ["O", "4g", 0.2723, 0.3964, 0.4205]], "relaxed_in": "r²SCAN", "starting_structure": "a calculated one from the Open Quantum Materials Database"}, "ground_state": {"method": "r²SCAN", "program": "dft", "energy_above_hull_meV_per_atom": 23, "magnetic_order": "none"}, "notes_on_the_results": {"notes": ["The conductivity would be 6% higher without four-phonon scattering, and unchanged in the relaxation-time approximation.", "Our own correction for the longest sound waves, which phono3py's mesh samples poorly, gives 13% of the conductivity.", "Tunnelling isn't calculated again for the mean values without four-phonon scattering, with one isotope of each element and in grains, but is held at 0.46 W/(m K).", "By the fitted force constants, the lowest optical mode at Γ is 117 cm⁻¹, moving the atoms mostly along a, with 94% of its kinetic energy on Bi; and the lowest mode of the waves that double the cell, at q = (1/2, 1/2, 0), is 68 cm⁻¹, with 73% of its kinetic energy on Bi, 16% on Sc and 11% on O.", "A separate calculation of its harmonic spectrum, by frozen waves, found no imaginary mode at its own wavevectors."]}, "run_times": {"this_property": ["Drawing of randomly displaced supercells: 2 s on 4 vCPUs (Intel Xeon).", "r²SCAN single point, 120 runs: from 9 s (36 atoms, 18 k-points) to 30 s (60 atoms, 12 k-points) on 16 vCPUs, summing to 27 min.", "r²SCAN single point, 2 runs (36 atoms, 12 k-points): 14 to 17 s each on 4 vCPUs (AMD EPYC).", "r²SCAN DFPT permittivity and Born charges with their ground state (12 atoms, 96 k-points, further k-points of its own for the field's response): 43 s on 16 vCPUs (AMD EPYC).", "phono3py and FourPhonon, phonon Boltzmann transport with three-phonon scattering and randomly sampled four-phonon processes, after a fit of force constants to given forces (12 atoms, 729 three-phonon q-points): 6.4 min on 16 vCPUs (Intel Xeon).", "Together these used 9.2 vCPU-hours."]}}